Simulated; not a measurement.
{"formula": "C20H16N2O", "space_group": "P-1", "property": "spin–orbit splittings at the band edges", "method": {"name": "r²SCAN with spin–orbit coupling", "program": "dft", "known_error": "In our tests on 11 semiconductors with no atom heavier than tellurium, r²SCAN's split-off energies were typically 5% under the measured ones (in Carrier and Wei, arXiv:cond-mat/0403409), while its gaps are usually too narrow, and its spin splittings have had only one test against measurement (Sakano et al., arXiv:1205.3005)."}, "notes": ["The bands, and so the gap, were made self-consistent with spin–orbit coupling, with no atom moved.", "The crystal has an inversion, which with time reversal keeps every level twofold, so no band's spins are split.", "Coordinates of k are in the reciprocal axes of the conventional cell.", "The remaining notes are on the crystal's structure and ground state.", "In a crystal of molecules, the gap in r²SCAN+rVV10 was typically 35 to 45% narrower than by G₀W₀ in our tests."], "values": {"r²SCAN_gap_without_the_coupling_eV": 3.11, "r²SCAN_gap_with_the_coupling_eV": 3.11, "valence_top_at": "zone-boundary point k = (0.5, −0.5, 0)", "conduction_bottom_at": "zone-boundary point k = (0.5, 0, 0)", "valence_spin_splitting_meV": 0, "valence_spin_splitting_coefficient_α_eV_Å": 0, "conduction_spin_splitting_meV": 0, "conduction_spin_splitting_coefficient_α_eV_Å": 0}, "structure": {"cell": {"a": 7.744, "b": 7.655, "c": 12.756, "alpha": 104.8, "beta": 101.93, "gamma": 91.02}, "sites": [["C", "2i", 0.0195, 0.2452, 0.4044], ["C", "2i", 0.0176, 0.736, 0.4885], ["C", "2i", 0.1102, 0.2167, 0.5938], ["C", "2i", 0.1283, 0.7253, 0.965], ["C", "2i", 0.1824, 0.1821, 0.3838], ["C", "2i", 0.161, 0.8888, 0.9441], ["C", "2i", 0.1835, 0.6718, 0.4704], ["C", "2i", 0.2287, 0.6433, 0.3594], ["C", "2i", 0.213, 0.6923, 0.0658], ["C", "2i", 0.2378, 0.2337, 0.8953], ["C", "2i", 0.247, 0.6585, 0.6598], ["C", "2i", 0.2671, 0.1529, 0.5713], ["C", "2i", 0.2806, 0.0239, 0.0222], ["C", "2i", 0.3037, 0.1366, 0.4657], ["C", "2i", 0.2991, 0.6361, 0.5584], ["C", "2i", 0.3201, 0.1943, 0.0027], ["C", "2i", 0.3321, 0.8214, 0.1434], ["C", "2i", 0.3693, 0.9893, 0.1236], ["C", "2i", 0.4391, 0.3157, 0.0842], ["C", "2i", 0.479, 0.7344, 0.8192], ["H", "2i", 0.0384, 0.6219, 0.9025], ["H", "2i", 0.0835, 0.2299, 0.6754], ["H", "2i", 0.0965, 0.9112, 0.8654], ["H", "2i", 0.1398, 0.5345, 0.2983], ["H", "2i", 0.0934, 0.2236, 0.8816], ["H", "2i", 0.209, 0.1703, 0.3021], ["H", "2i", 0.1866, 0.5634, 0.0821], ["H", "2i", 0.2121, 0.7654, 0.3301], ["H", "2i", 0.273, 0.1336, 0.8263], ["H", "2i", 0.2812, 0.3685, 0.8929], ["H", "2i", 0.3648, 0.6066, 0.3621], ["H", "2i", 0.3615, 0.1125, 0.6348], ["H", "2i", 0.4016, 0.7959, 0.2203], ["H", "2i", 0.4285, 0.0886, 0.4483], ["H", "2i", 0.4287, 0.5904, 0.5514], ["H", "2i", 0.4766, 0.4471, 0.0752], ["O", "2i", 0.3589, 0.6062, 0.7448], ["N", "2i", 0.0966, 0.7128, 0.68], ["N", "2i", 0.4911, 0.1116, 0.2021]], "relaxed_in": "r²SCAN+rVV10", "starting_structure": "a measured one from the Crystallography Open Database"}, "ground_state": {"method": "r²SCAN+rVV10", "program": "dft", "energy_above_hull_meV_per_atom": 170, "magnetic_order": "none"}, "notes_on_the_results": {"notes": ["Without the coupling, neither edge is a threefold level that lies clear of the other bands, so no split-off energy is given.", "The remaining notes are on the crystal's structure and ground state.", "Its volume ends 6% smaller than in the measured structure from which it began. The calculation leaves out thermal and zero-point expansion."]}, "run_times": {"this_property": ["r²SCAN single point, 2 runs (78 atoms): 6 s (18 k-points) and 41 s (72 k-points) on 16 vCPUs.", "r²SCAN single point with band energies, 3 runs (78 atoms, 18 k-points): from 21 s (bands at 30 k-points) to 53 s (bands at 95 k-points) on 16 vCPUs (Intel Xeon), summing to 2.0 min.", "r²SCAN+SOC single point with band energies (78 atoms, 18 k-points, with a search for the band edges over many further k-points): 29 s on 16 vCPUs (AMD EPYC).", "Together these used 53 vCPU-minutes."]}}